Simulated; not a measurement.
{"title": "The residual resistivity of NiAl (CsCl type) with C between the sites (begun at the place that a learned potential chose), 6.1 for each 100 of all its sites", "composition, at.%": {"Ni": 47.1, "Al": 47.1, "C": 5.8}, "the perfect crystal": "NiAl (CsCl type), Pm-3m (221)", "series": ["The residual resistivity of NiAl (CsCl type) with C between the sites (begun at the place that a learned potential chose)", "The residual resistivity of NiAl (CsCl type) with defects, about 6 for each 100 of all the crystal's sites", "The residual resistivity of conductors with C between the sites, about 6 for each 100 of all the crystal's sites"], "method": "The Kubo–Greenwood formula, summed by our own script on the levels and velocities of plane-wave PAW DFT in VASP 6.6.1, in r²SCAN, PBEsol and LDA, all on structures that PBEsol relaxed at 520 eV on 2×2×2 k-points. Each method has one self-consistent run on each cell, on 8 other inequivalent k-points, at 400 eV, with a Gaussian smearing of 0.1 eV and the PBE PAW datasets C, Al and Ni. These cells have no spin, since PBEsol, begun with parallel moments, had kept none over 0.15 μB by the end of its relaxation, though its iterations can lose weak ones. A periodic cell conducts perfectly by itself, so each one's conductivity, as a mean over directions, was summed with an added scattering rate η of 0.1 to 0.5 eV (a Lorentzian's half width), and fitted to 1/(ρ + aη) + cη. The result is the cells' mean ρ, and the extrapolation is our own. The atoms are at rest, so it leaves out phonons, as well as grain boundaries, surfaces, spin–orbit coupling and localisation beyond the cell.", "structures found by": "Three supercells of different shapes each had 106 Ni and 106 Al sites. In each, 13 C atoms were put at random, but at least 2.45 Å apart, on images of one place. That place is the lowest that the learned potential PET-MAD found for a lone one, by relaxing it from 4 holes and points between neighbours. Each cell was shaken and relaxed on PET-MAD, and PBEsol then relaxed its atoms and its cell. The disorder is frozen in, and wasn't annealed. We didn't calculate whether the crystal would hold so much, or would hold it in this form, so a real film may instead have other defects, clusters or a second phase.", "our tests": "We compared about 680 of our results with about 3 defects for each 100 sites, in PBEsol, with the dilute limit by another method and program, which they needn't match exactly. In hosts with ample carriers, about 530 defects with no spin gave a median of 0.99 times that limit, with four fifths between 0.78 and 1.22 times, and all between 0.3 and 2.5. Another 70 weak scatterers, whose limit is under 5 µΩ·cm, gave 0.8 to 2.3 times, and 34 that were run with spin 0.2 to 1.9. In semimetals and other hosts with few carriers, 46 gave 0.1 to 3.3 times. That leaves out the cases that we call unresolved and ten whose guests lay in another place, and no larger amount was compared. The functionals share these errors, so their spread is no bound on them.", "lab check": "This method narrowly passed its lab check on crystals. r²SCAN (or PBEsol, for three with moments) was off by a factor of 1.32 on average, where our limit for passing is 1.35, against the measured residual resistivities of 21 crystals with 2 to 26% of vacancies or solutes. It gave 0.6 to 1.3 times the measured value, but 3.5 times for one nitride whose perfect crystal is unstable. It put in the right order all ten pairs that differ only in amount, and whose measured values differ by over 20%. None had interstitials or exchanged atoms, and none was of NiAl, TiN, Ru, Mo, Rh or Ir.", "results": {"r²SCAN": {"the residual resistivity, in µΩ·cm": 89.9, "the same from each cell alone, µΩ·cm": [85.0, 85.1, 99.7], "the same from η of 0.2 to 0.6 eV, µΩ·cm": 91.2, "the same for the perfect crystal, which should give zero, µΩ·cm": 0.3, "states at the Fermi level, per eV and atom": 0.35, "the perfect crystal's states there": 0.38}, "PBEsol": {"the residual resistivity, in µΩ·cm": 86.8, "the same from each cell alone, µΩ·cm": [82.7, 82.2, 95.6], "the same from η of 0.2 to 0.6 eV, µΩ·cm": 88.1, "the same for the perfect crystal, which should give zero, µΩ·cm": 0.3, "states at the Fermi level, per eV and atom": 0.36, "the perfect crystal's states there": 0.39}, "LDA": {"the residual resistivity, in µΩ·cm": 86.2, "the same from each cell alone, µΩ·cm": [82.2, 81.8, 94.5], "the same from η of 0.2 to 0.6 eV, µΩ·cm": 87.4, "the same for the perfect crystal, which should give zero, µΩ·cm": 0.3, "states at the Fermi level, per eV and atom": 0.36, "the perfect crystal's states there": 0.39}}, "the methods' range, as % of their mean": 4, "the resistivity over the number of defects for each 100 of all the sites, µΩ·cm": {"r²SCAN": 15, "PBEsol": 14, "LDA": 14}, "each element's rough share of the states at the Fermi level within the atoms' spheres, in r²SCAN, %": {"Ni": 88, "Al": 8, "C": 4}, "cells with as many guests that began elsewhere (each has its own random arrangements)": {"begun at the place that a DFT search chose": {"r²SCAN": {"their mean energy over these cells', eV for each guest": 0.02, "the residual resistivity, in µΩ·cm": 72.1}, "PBEsol": {"their mean energy over these cells', eV for each guest": -0.02, "the residual resistivity, in µΩ·cm": 71.7}, "LDA": {"their mean energy over these cells', eV for each guest": -0.03, "the residual resistivity, in µΩ·cm": 71.1}}}, "the relaxed cells, in PBEsol": {"density, g/cm³": 5.87, "the perfect crystal's density, g/cm³": 6.09, "swelling over the perfect crystal with as many sites, % by volume (unsure by 0.5 points or more)": 5.4, "a guest's mean number of host atoms within 1.25 times its distance from the second nearest": {"Al": 3.9, "Ni": 2.1}, "the largest principal strain of any cell against the perfect crystal, at equal volumes, % (unsure by up to 2 points)": 2.2, "rms move of the atoms from their sites, Å": 0.19, "shortest and typical distance from an atom of the first element to the nearest of the second, Å": {"C–C": [2.87, 3.41], "C–Al": [1.9, 2.03], "C–Ni": [1.79, 1.83], "Al–Al": [2.62, 2.8], "Al–Ni": [2.3, 2.42], "Ni–Ni": [2.36, 2.74]}}, "the first cell": {"vectors, Å": [[0.007, -11.643, 5.983], [2.844, -5.767, -11.852], [14.286, 2.893, 2.974]], "atoms, Å": [["C", 5.61, -8.61, -7.36], ["C", 2.77, -8.85, 1.44], ["C", 2.78, -5.87, 1.51], ["C", 5.79, -5.78, -4.43], ["C", 8.54, -8.64, -7.4], ["C", 2.83, -11.56, -1.31], ["C", 11.53, -11.61, -4.41], ["C", 14.42, -7.29, 3.01], ["C", 8.57, -11.62, -1.41], ["C", 14.27, -11.61, 1.55], ["C", 12.84, -5.78, -5.88], ["C", 14.36, -4.48, 5.91], ["C", 2.84, -7.18, -8.89], ["Al", 4.25, -10.12, -7.3], ["Al", 4.32, -15.91, -4.45], ["Al", 4.29, -13.12, -4.5], ["Al", 4.3, -13.07, -1.44], ["Al", 4.22, -10.23, -4.32], ["Al", 4.31, -10.2, -1.46], ["Al", 4.27, -10.21, 1.58], ["Al", 4.34, -10.24, 4.55], ["Al", 4.23, -7.12, -7.39], ["Al", 4.32, -7.17, -4.32], ["Al", 4.41, -7.26, -1.53], ["Al", 4.23, -7.35, 1.51], ["Al", 4.36, -7.3, 4.56], ["Al", 4.26, -4.18, -7.47], ["Al", 4.37, -4.31, -4.37], ["Al", 4.34, -4.3, -1.4], ["Al", 4.26, -4.43, 1.39], ["Al", 7.12, -10.05, -7.26], ["Al", 4.44, -13.21, 1.72], ["Al", 4.33, -1.44, -1.41], ["Al", 4.27, -1.37, 1.42], ["Al", 7.16, -15.92, -4.44], ["Al", 7.12, -13.11, -4.52], ["Al", 7.12, -13.06, -1.42], ["Al", 7.14, -10.2, -4.38], ["Al", 7.13, -10.18, -1.41], ["Al", 7.11, -10.12, 1.6], ["Al", 7.17, -10.19, 4.49], ["Al", 7.09, -7.21, -7.51], ["Al", 7.15, -7.27, -4.29], ["Al", 7.21, -7.35, -1.37], ["Al", 7.13, -7.29, 1.54], ["Al", 7.13, -7.29, 4.42], ["Al", 10.08, -13.1, -4.48], ["Al", 7.2, -4.21, -7.52], ["Al", 7.17, -4.29, -4.39], ["Al", 7.23, -4.32, -1.29], ["Al", 7.19, -4.43, 1.48], ["Al", 7.13, -4.32, 4.38], ["Al", 7.12, -13.14, 1.67], ["Al", 7.17, -1.42, -1.42], ["Al", 7.18, -1.41, 1.43], ["Al", 9.95, -7.22, -7.49], ["Al", 7.19, -10.18, 7.43], ["Al", 9.97, -13.13, -1.36], ["Al", 10.09, -10.16, -4.36], ["Al", 10.0, -10.12, -1.39], ["Al", 10.02, -10.18, 1.59], ["Al", 9.98, -10.2, 4.47], ["Al", 9.96, -7.14, -4.3], ["Al", 10.01, -7.27, -1.4], ["Al", 10.03, -7.27, 1.58], ["Al", 10.04, -7.28, 4.4], ["Al", 12.86, -13.14, -4.39], ["Al", 9.9, -4.29, -7.45], ["Al", 9.92, -4.34, -4.35], ["Al", 10.01, -4.35, -1.39], ["Al", 10.0, -4.37, 1.53], ["Al", 10.04, -4.29, 4.44], ["Al", 10.0, -1.47, -4.36], ["Al", 9.97, -1.45, -1.49], ["Al", 9.99, -1.43, 1.5], ["Al", 12.85, -7.22, -7.4], ["Al", 9.97, 1.45, 1.47], ["Al", 12.84, -13.19, -1.36], ["Al", 12.89, -10.08, -4.49], ["Al", 12.81, -10.06, -1.49], ["Al", 12.81, -10.18, 1.47], ["Al", 12.73, -10.22, 4.64], ["Al", 12.84, -7.19, -4.39], ["Al", 12.83, -7.23, -1.45], ["Al", 12.9, -7.32, 1.53], ["Al", 12.89, -7.31, 4.44], ["Al", 12.72, -7.39, 7.53], ["Al", 12.82, -4.36, -7.36], ["Al", 12.86, -4.34, -4.39], ["Al", 12.82, -4.35, -1.46], ["Al", 12.75, -4.28, 1.38], ["Al", 12.88, -4.33, 4.46], ["Al", 15.7, -10.18, -4.43], ["Al", 12.82, -1.47, -4.43], ["Al", 12.76, -1.48, -1.44], ["Al", 12.8, -1.44, 1.44], ["Al", 12.87, -1.5, 4.3], ["Al", 12.79, 1.44, 1.48], ["Al", 15.74, -4.32, -7.48], ["Al", 15.65, -13.03, -1.54], ["Al", 15.69, -10.18, -1.62], ["Al", 15.77, -10.22, 1.56], ["Al", 1.46, -13.21, 1.76], ["Al", 15.75, -7.2, -4.23], ["Al", 15.71, -7.22, -1.44], ["Al", 1.41, -10.14, -1.57], ["Al", 1.44, -10.35, 1.59], ["Al", 1.47, -10.32, 4.55], ["Al", 15.78, -4.29, -4.31], ["Al", 15.7, -4.29, -1.43], ["Al", 1.37, -7.16, -1.67], ["Al", 1.41, -7.33, 1.41], ["Al", 4.25, -13.04, -7.33], ["Al", 15.74, -1.38, -4.32], ["Al", 1.45, -4.35, -4.37], ["Al", 1.37, -4.31, -1.55], ["Al", 1.4, -4.4, 1.35], ["Al", 1.41, -1.47, -1.47], ["Al", 4.23, -7.17, -10.45], ["Ni", 17.0, -8.43, -5.82], ["Ni", 14.25, -8.74, 8.9], ["Ni", 2.85, -14.58, -5.94], ["Ni", 2.83, -14.5, -3.02], ["Ni", 2.86, -11.58, -5.82], ["Ni", 2.78, -11.81, -3.16], ["Ni", 2.95, -11.99, 0.46], ["Ni", 2.93, -11.76, 3.06], ["Ni", 2.81, -8.97, -8.96], ["Ni", 2.89, -8.58, -5.7], ["Ni", 2.89, -8.59, -2.95], ["Ni", 2.86, -8.54, -0.39], ["Ni", 2.91, -8.8, 3.32], ["Ni", 2.75, -5.38, -8.98], ["Ni", 2.88, -5.73, -5.78], ["Ni", 2.88, -5.72, -2.92], ["Ni", 2.85, -5.79, -0.35], ["Ni", 3.01, -5.8, 3.32], ["Ni", 3.0, -2.94, -5.8], ["Ni", 2.96, -2.96, -2.85], ["Ni", 2.82, -2.85, 0.01], ["Ni", 2.85, 0.0, 0.01], ["Ni", 5.7, -14.54, -5.96], ["Ni", 5.76, -14.42, -2.98], ["Ni", 5.7, -11.61, -5.91], ["Ni", 5.73, -11.7, -2.99], ["Ni", 5.71, -11.62, 0.16], ["Ni", 5.74, -11.59, 3.06], ["Ni", 5.67, -8.65, -9.22], ["Ni", 5.61, -8.81, -5.52], ["Ni", 5.73, -8.87, -2.92], ["Ni", 5.73, -8.79, 0.03], ["Ni", 5.72, -8.74, 3.05], ["Ni", 5.8, -8.76, 5.95], ["Ni", 5.73, -5.62, -8.89], ["Ni", 5.77, -5.57, -6.26], ["Ni", 5.87, -5.73, -2.59], ["Ni", 5.78, -5.89, 0.0], ["Ni", 5.69, -5.86, 2.97], ["Ni", 5.76, -2.8, -5.94], ["Ni", 5.79, -2.91, -2.77], ["Ni", 5.74, -2.89, 0.06], ["Ni", 5.72, -2.94, 2.61], ["Ni", 5.76, 0.05, 0.02], ["Ni", 8.61, -14.46, -3.01], ["Ni", 8.59, -11.6, -5.85], ["Ni", 8.54, -11.71, -3.23], ["Ni", 8.52, -11.65, 0.41], ["Ni", 8.54, -11.63, 3.01], ["Ni", 8.68, -8.68, -5.56], ["Ni", 8.61, -8.69, -2.93], ["Ni", 8.62, -8.7, 0.13], ["Ni", 8.58, -8.72, 3.01], ["Ni", 8.61, -8.77, 5.89], ["Ni", 8.57, -5.72, -8.98], ["Ni", 8.5, -5.76, -5.96], ["Ni", 8.58, -5.77, -2.79], ["Ni", 8.63, -5.86, 0.1], ["Ni", 8.57, -5.79, 3.02], ["Ni", 8.52, -2.91, -5.86], ["Ni", 8.55, -2.95, -2.87], ["Ni", 8.62, -2.88, 0.07], ["Ni", 8.63, -2.85, 2.94], ["Ni", 8.59, 0.01, -0.03], ["Ni", 11.4, -14.58, -2.86], ["Ni", 8.56, -5.79, 5.62], ["Ni", 11.49, -11.68, -2.59], ["Ni", 11.43, -11.63, 0.02], ["Ni", 11.4, -11.64, 3.03], ["Ni", 11.39, -8.62, -5.89], ["Ni", 11.41, -8.59, -2.96], ["Ni", 11.42, -8.72, 0.1], ["Ni", 11.43, -8.79, 3.02], ["Ni", 11.36, -8.69, 5.91], ["Ni", 11.38, -5.78, -8.9], ["Ni", 11.04, -5.77, -5.95], ["Ni", 11.41, -5.77, -2.85], ["Ni", 11.42, -5.86, 0.07], ["Ni", 11.47, -5.77, 3.0], ["Ni", 11.45, -5.89, 5.89], ["Ni", 11.33, -2.9, -5.87], ["Ni", 11.42, -2.93, -2.95], ["Ni", 11.37, -2.87, 0.01], ["Ni", 11.42, -2.89, 2.97], ["Ni", 11.33, -0.01, 0.03], ["Ni", 11.41, 0.01, 2.92], ["Ni", 14.22, -14.6, -2.82], ["Ni", 14.22, -11.61, -2.91], ["Ni", 14.25, -11.54, -0.27], ["Ni", 14.23, 0.02, -2.61], ["Ni", 14.29, -8.65, -5.89], ["Ni", 14.24, -8.65, -2.98], ["Ni", 14.26, -8.71, -0.11], ["Ni", 14.2, -9.12, 3.17], ["Ni", 14.23, -8.77, 6.07], ["Ni", 14.64, -5.84, -5.89], ["Ni", 14.29, -5.77, -2.86], ["Ni", 14.24, -5.8, -0.03], ["Ni", 14.2, -5.48, 2.73], ["Ni", 14.23, -6.26, 6.19], ["Ni", 14.32, -2.86, -5.88], ["Ni", 14.28, -2.91, -2.94], ["Ni", 14.19, -2.87, -0.06], ["Ni", 14.23, -2.93, 2.8], ["Ni", 14.2, 0.0, 0.01], ["Ni", 14.25, -0.03, 2.84]]}, "run_times": ["relaxations with the learned potential PET-MAD, and not DFT, 5 runs (55 to 225 atoms): 26 to 118 s each on 4 vCPUs (AMD EPYC).", "PBEsol test for moments, in VASP, 4 runs (212 to 225 atoms): 1,815 to 3,244 s each on 32 vCPUs (AMD EPYC, Intel Xeon).", "PBEsol relaxation, in VASP, 6 runs (212 to 225 atoms): 910 to 10,986 s each on 32 vCPUs (AMD EPYC, Intel Xeon).", "r²SCAN single point with optical matrix elements, in VASP, 6 runs (212 to 225 atoms): 3,904 to 7,347 s each on 32 vCPUs (AMD EPYC).", "PBEsol single point with optical matrix elements, in VASP, 6 runs (212 to 225 atoms): 1,290 to 2,463 s each on 32 vCPUs (AMD EPYC).", "LDA single point with optical matrix elements, in VASP, 6 runs (212 to 225 atoms): 933 to 2,278 s each on 32 vCPUs (AMD EPYC, Intel Xeon)."]}